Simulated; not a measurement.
{"formula": "Ga2TeSe4", "space_group": "I4/m", "property": "point defect", "of": {"defect": "Sb on Se's site"}, "method": {"name": "r²SCAN+rVV10 supercell at one k-point, searched from several starting structures in PBEsol, corrected for its size, and set against HSE06's band edges", "program": "VASP 6.6.1, with our DFT code for the band edges and the permittivity, and pydefect 0.10.1 for the correction", "known_error": "Twenty-four acceptors' levels were 0.26 eV from measured ones on average, and mostly too deep, and localised holes were up to 0.8 eV too deep; formation energies were 0.5 eV off for Schottky and Frenkel pairs, nearly all in halides, and a like calculation of neutral oxygen vacancies was 0.8 eV off."}, "notes": ["Charges from +1 to −1 were calculated, in a supercell of 56 atoms whose images lie 12.4 Å apart. There, at one mean-value k-point, away from Γ, VASP relaxed nine defect structures with PBEsol, and then, with r²SCAN+rVV10, the best at each charge that the defect held. A relaxation stops, often at its first step in the second functional, once it is predicted to gain under 4 meV more in the first or 8 meV in the second, and that gain is counted. One that runs out of steps may have up to 50 meV left. The size correction (after Kumagai and Oba) uses a static permittivity of 10 to 23 by axis.", "The remaining notes are on the crystal's structure and ground state.", "The gap in r²SCAN+rVV10 is typically 20 to 30% too narrow, by our tests."], "caution": "Some of these results are doubtful; see the notes after them.", "structure": {"cell": {"a": 7.509, "c": 6.402}, "sites": [["Ga", "4d", 0, 0.5, 0.25], ["Te", "2a", 0, 0, 0], ["Se", "8h", 0.1769, 0.3329, 0]], "relaxed_in": "r²SCAN+rVV10", "starting_structure": "a calculated one, made by putting other elements into a structure from the Materials Project or the Crystallography Open Database and relaxing it with the learned potential PET-OMat"}, "values": {"host_band_gap_eV": 2.2, "stable_charges": [1, 0, -1], "transition_levels": [{"charges": "+1/0", "above_valence_band_eV": null, "below_conduction_band_eV": null}, {"charges": "0/-1", "above_valence_band_eV": 0.54, "below_conduction_band_eV": 1.66, "kind": "hole localised at the defect"}], "formation_energy_with_fermi_level_at_valence_band_top_eV": {"+1": 2.02, "0": 2.28, "-1": 2.82}, "formation_energy_with_fermi_level_in_mid_gap_eV": 1.72, "growth_for_these_energies": {"favours_the_defect": "most", "chemical_potentials_from_elements_at_0_K_eV": {"Sb": -0.58, "Se": -0.09}, "in_equilibrium_with": ["elemental Te", "solid Ga₂Se₃ from the Materials Project", "solid Sb₂Se₃ from the Materials Project"]}, "unpaired_electrons": {"+1": 0, "0": 1, "-1": 0}}, "ground_state": {"method": "r²SCAN+rVV10", "program": "our DFT code", "energy_above_hull_meV_per_atom": 0, "magnetic_order": "none"}, "notes_on_the_results": {"notes": ["Aligned by the mean electrostatic potential, HSE06's valence-band top lies 0.29 eV below r²SCAN+rVV10's, and its conduction-band bottom 0.19 eV above r²SCAN+rVV10's, whose gap is 1.72 eV with the supercell's settings. These values leave out spin–orbit coupling, which hardly changes the ground state's gap. Unless it is said below, a deep level stays put while those edges move, so its depth changes by that edge's shift.", "The level (+1/0) isn't settled, since if the localised hole comes out too deep, it comes out too near the valence band. The crossing (+1/−1) doesn't depend on that, and lies 0.40 eV above the valence-band top. At the level (0/−1) the hole is localised on and around one Te (one with 1 Sb and 2 Se neighbours). Its energy is taken from the orbital that it empties, in the distorted cell with that orbital filled, since r²SCAN would spread it out, and moves with the valence-band top from r²SCAN to HSE06. In our tests holes that spread this far over their neighbours came out 0.2 to 0.3 eV too deep in a cell of the usual size.", "At a charge of −1, it has 2 Ga at 2.60 Å and 1 Te at 2.81 Å, where Se had 2 Ga at 2.43 Å and 1 Te at 2.83 Å, and lies 0.3 Å off the site. At a charge of +1, it has 2 Ga at 2.66 Å and 1 Te at 2.86 Å, where Se had 2 Ga at 2.43 Å and 1 Te at 2.83 Å, and lies 0.3 Å off the site. At a charge of 0 the defect has the localised hole. 33% of its orbital is on one Te, with 21% on one Se and 11% on one Sb nearby. The Te's bond to Sb, of 2.81 Å, lengthens by 0.04 Å, and its 2 bonds to Se, of 2.82 to 2.85 Å, shorten by 0.01 Å. The Te moves 0.31 Å out of the plane of those three.", "The following capture's numbers are only for information, and aren't settled, since the carrier is loosely trapped, and in GaN such a one's emission came out 0.8 eV too low. At a charge of 0 the defect can capture an electron from the conduction-band bottom, which frees 1.66 eV. The atoms then move, by 4.3 amu^½ Å in mass-weighted distance, and give 0.38 eV to phonons, so the emission peaks at 1.29 eV. Of that relaxation, 0.10 eV is the correction for the cell's size, mostly for the ions' polarisation beyond it. The motion and its forces are only those within the cell. By the forces that set off that motion, the phonons' mean energy is 17 meV, and so the Huang–Rhys factor is 22. That makes the band 0.19 eV wide at half its height in the cold, and 0.33 eV at 300 K. The two states' parabolas cross 1.1 eV up, which is the classical barrier to capture without light. Any error in HSE06's gap passes into these energies.", "These numbers aren't settled, and are only for information. Counted from the valence-band top, the runs put the level (+1/0) at 0.26 eV.", "The charge 0 is stable by only 0.14 eV, which is within this method's error, so it may not be stable at all. Only the nearest neighbours are listed, so longer bonds may be left out."]}, "run_times": {"this_property": ["Our DFT code, r²SCAN single point, 2 runs (7 atoms): 6 s (45 k-points) and 11 s (6×6×6 k-mesh) on 4 vCPUs (AMD EPYC).", "Our DFT code, r²SCAN single point with band energies, 3 runs (7 atoms, 45 k-points): from 6 s to 9 s (both of those: bands at 45 k-points) on 4 vCPUs (AMD EPYC), summing to 24 s.", "Our DFT code, HSE06 single point with band energies (7 atoms, 45 k-points, bands at 8 k-points): 3.1 min on 16 vCPUs (Intel Xeon).", "Our DFT code, r²SCAN single point with band energies (7 atoms, 108 k-points, bands at 4 k-points): 7 s on 4 vCPUs (Intel Xeon).", "Our DFT code, r²SCAN DFPT Γ-point phonons, permittivity and Born charges with their ground state (7 atoms, 96 k-points, further k-points of its own for the field's response): 39 s on 16 vCPUs (Intel Xeon).", "pydefect, finite-size charge corrections, 34 runs: 2 to 4 s each on 4 vCPUs (AMD EPYC), summing to 84 s.", "Its runs, timed or not, include those on the perfect crystal, and any on an element, but not those behind its hull of competing phases."]}}